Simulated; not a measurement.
{"formula": "CsEu(CO3)2", "space_group": "C2/c", "property": "band gap", "method": {"name": "HSE06, without phonons or spin–orbit coupling", "program": "dft", "known_error": "We have no test on trivalent europium, whose empty 4f level may set the gap, and in our tests on three chalcogenides of divalent europium, whose gaps start from 4f levels, HSE06 was 1 to 1.5 eV narrower than the measured gap."}, "notes": ["HSE06 with spin–orbit coupling isn't set up here for magnets.", "Spin–orbit coupling, which is left out, splits a partly filled f shell, and may change this gap markedly.", "Coordinates of k are in the reciprocal axes of the conventional cell.", "The remaining notes are on the crystal's structure and ground state.", "r²SCAN puts Eu's filled 4f levels too high, which narrows the gap of a compound of divalent Eu or closes it, and its volume can be 5% too small. It also binds trivalent Eu too weakly, by about 0.6 eV for each Eu atom beyond its usual error, in our test against measurement.", "r²SCAN can choose the wrong magnetic order, or give one to a crystal that really has none."], "caution": "The crystal's structure or ground state is in some doubt; see the notes after the results.", "values": {"band_gap_eV": 2.58, "gap_type": "direct", "valence_top_at": "zone-boundary point k = (0, 1, 0)", "conduction_bottom_at": "zone-boundary point k = (0, 1, 0)", "least_direct_gap_eV": 2.58, "band_gap_with_spin_orbit_eV": null}, "structure": {"cell": {"a": 9.147, "b": 9.419, "c": 7.469, "beta": 111.31}, "sites": [["Cs", "4e", 0, 0.098, 0.25], ["Eu", "4e", 0, 0.5978, 0.25], ["C", "8f", 0.2186, 0.3735, 0.2392], ["O", "8f", 0.085, 0.3778, 0.0969], ["O", "8f", 0.177, 0.2187, 0.7492], ["O", "8f", 0.2406, 0.4676, 0.3713]], "relaxed_in": "r²SCAN", "starting_structure": "a guess, made by putting other elements into another crystal's structure, and relaxing or resizing it with learned potentials"}, "ground_state": {"method": "r²SCAN", "program": "dft", "energy_above_hull_meV_per_atom": 0, "band_gap_eV": 0.25, "magnetic_order": "ferromagnetic", "kind_of_order_is_decided_in_this_method": false}, "notes_on_the_results": {"notes": ["Both edges belong to the majority spin.", "The remaining notes are on the crystal's structure and ground state.", "Its Eu has a moment of about 6 μB, which marks it as trivalent, or nearly so. The real trivalent ion has no moment in its ground state, since its orbital moment, which is left out here, cancels its spin. r²SCAN also puts its one empty majority-spin 4f level at or just above the Fermi level, which closes any real gap or makes it far too narrow.", "The magnetic order is undecided, since the lowest states are too close to rank with confidence.", "The gap depends on the order: in r²SCAN and on the same k-points, another state, with opposed spins and no net moment, has a gap that is 0.07 eV wider."]}, "run_times": {"this_property": ["HSE06 single point with band energies (20 atoms, 45 k-points, bands at 6 k-points, spin-polarised): 58 s on 16 vCPUs (AMD EPYC)."]}}